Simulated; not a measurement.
{"formula": "AuGaTe2", "space_group": "P1", "property": "refractive index and optical absorption", "method": {"name": "r²SCAN+rVV10 by independent particles, moved to HSE06's gap, without excitons, local fields, phonons or spin–orbit coupling", "program": "dft", "known_error": "In our tests on 54 crystals with direct gaps over 1.2 eV, it missed the refractive index measured below the gap by 3% on average, while Abbe numbers were about a quarter too high, and absorption near the edge was often only half the measured."}, "notes": ["Local fields would lower the index and the absorption most for light polarised perpendicular to its layers. In our tests on four layered semiconductors, that index less the one within the layers was 0.2 to 0.6 too high, so a large birefringence may be half the real one, and a small one many times too small or of the wrong sign. If p, d or f levels of Au and Te form a band edge, spin–orbit coupling mixes them, which can shrink the spread between polarisations.", "Coordinates of k are in the reciprocal axes of the conventional cell.", "The remaining notes are on the crystal's structure and ground state.", "Without spin–orbit coupling, a narrow gap in r²SCAN+rVV10 of a compound of Sb, Te, Hg or Tl can be too wide as well as too narrow."], "caution": "Some of these results are doubtful; see the notes after them.", "values": {"refractive_index_at_long_wavelengths": 3.26, "electronic_permittivity": 10.6, "refractive_index_at_589_nm": 4.19, "refractive_index_at_589_nm_by_polarisation": {"at 45° from b": 3.68, "another way at 45° from b": 4.19, "at 22° from a": 4.68}, "birefringence_at_long_wavelengths": 0.6, "birefringence_at_589_nm": 0.995, "abbe_number": null, "onset_of_direct_absorption_at_1_per_μm_eV": 1.52, "onset_above_band_gap_eV": 0.62, "onset_of_direct_absorption_at_10_per_μm_eV": 2.03, "direct_absorption_at_589_nm_per_μm": 14, "efficiency_of_an_ideal_solar_cell_0.5_μm_thick_by_direct_absorption_percent": 15.2}, "structure": {"cell": {"a": 4.31, "b": 4.782, "c": 5.886, "alpha": 90.92, "beta": 91.19, "gamma": 85.56}, "sites": [["Au", "1a", 0, 0, 0], ["Ga", "1a", 0.3808, 0.5982, 0.1069], ["Te", "1a", 0.4563, 0.2251, 0.7877], ["Te", "1a", 0.8656, 0.6863, 0.3591]], "relaxed_in": "r²SCAN+rVV10", "starting_structure": "a calculated one from the Alexandria database"}, "ground_state": {"method": "r²SCAN+rVV10", "program": "dft", "energy_above_hull_meV_per_atom": 86, "magnetic_order": "none"}, "notes_on_the_results": {"notes": ["Every transition is moved up by 0.33 eV, which makes the least direct gap 1.52 eV, as in HSE06. The band gap in HSE06 is 0.90 eV, and without phonons nothing is absorbed between the two.", "The transition across r²SCAN+rVV10's least direct gap, at a point near k = (0.02, 0.01, 0.05), is allowed: its Kane energy 2|p|²/m is 1.61 eV, as a mean over polarisations.", "Some polarisation reaches 1 per μm at 1.52 eV, and at 1.87 eV all of them do, a spread of 0.35 eV. The first polarisation lies at 48° from b and the last at 38° from c, 88° apart.", "Up to 9 eV, the mean ε₂, smoothed by 0.1 eV, has a peak of 13 at 3.8 eV.", "Light of 589 nm lies above the direct gap, so the index there is the real part of a complex one, which we haven't tested and which can change fast with the wavelength. The mean index rises by 0.0813 from 656 to 486 nm, for an Abbe number of 39.2, which doesn't count, since the crystal absorbs at or near those wavelengths.", "Sunlight (AM1.5G) offers 52.1 mA/cm² above the band gap of 0.90 eV, of which a film 500 nm thick on a mirror, with no reflection at its front, absorbs 27.7 by direct transitions. With only the radiative loss of a perfect absorber with that gap, a film's efficiency would be 15.2%. With so indirect a gap a real film also absorbs with a phonon's help, as silicon does, and could be far more efficient.", "Spin–orbit coupling, which is left out, narrows the least direct gap by 0.15 eV, and may move the onsets by as much.", "The onsets share the error of HSE06's gap. In our tests on 27 semiconductors to which it gave under 1 eV, HSE06 missed the measured gap by 0.2 eV on average.", "The remaining notes are on the crystal's structure and ground state.", "Another structure of this formula, one built by analogy with a form of AuAlTe₂, in space group Ibam, lies 83 meV per atom below the crystal."]}, "run_times": {"this_property": ["HSE06 single point with band energies (4 atoms, 126 k-points, bands at 7 k-points): 45 s on 16 vCPUs (Intel Xeon).", "r²SCAN+rVV10 single point with independent-particle optics (4 atoms, 256 k-points, 54 bands, k·p interpolation between the k-points): 61 s on 4 vCPUs (Intel Xeon).", "r²SCAN+rVV10 single point with independent-particle optics (4 atoms, 256 k-points, 1 k-point for the optics, 8 empty bands): 42 s on 4 vCPUs (Intel Xeon).", "Together these used 19 vCPU-minutes."]}}